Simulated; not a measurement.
{"formula": "Li3PaU2S6", "space_group": "C2/m", "property": "electric field gradients and quadrupole couplings", "method": {"name": "r²SCAN", "program": "dft", "known_error": "In our tests on 74 crystals, none a known magnet or with a U, 83 quadrupole couplings lay typically 10% from the measured ones, but small ones can be far off, and in four salts with nearly degenerate d orbitals Fe's Mössbauer splittings were mostly 1.6 to 3 times too large."}, "notes": ["The gradients are for atoms at rest. Vzz is the tensor's principal value of largest size. A coupling is the size of eQVzz/h, for the isotope's tabulated quadrupole moment Q (Stone, IAEA, INDC(NDS)-0833, 2021). A site's number counts its element's sites in the structure's order.", "Spin–orbit coupling is left out, which can move the gradients at and beside Pa and U. In our tests it moved some heavy elements' by next to nothing, and Bi's in Bi₂Se₃ by over half.", "The gradients are those of the magnetic state, whose order, uneven filling of the orbitals or slight distortion can give a site a gradient or an asymmetry that the structure's symmetry forbids. Where it makes a site's atoms differ, the largest is given. An NQR line leaves out the hyperfine field of that order, which would split it.", "The remaining notes are on the crystal's structure and ground state.", "Few compounds of Pa have been made, so a missing competing phase is likelier than usual.", "A partly filled 5f shell has several states in r²SCAN, and a calculation can end in one that is up to 0.1 eV per atom above the lowest, with another gap and another ranking of the magnetic orders.", "The ground state's moments on protactinium and uranium are the spins alone, without the orbital moments that spin–orbit coupling brings. The real moments on protactinium and uranium, and their order, may be quite different, or they may vanish.", "r²SCAN puts the filled 5f levels of protactinium and uranium too high and the empty ones too low, which can close a gap.", "r²SCAN can give a metal moments that are too large, or that the real one lacks, and can choose the wrong order."], "caution": "Some of these results are doubtful; see the notes after them.", "values": {"sites": {"Li1": {"Vzz_1e21_V_per_m2": 0.02}, "Li2": {"Vzz_1e21_V_per_m2": 0.01}, "Pa": {"Vzz_1e21_V_per_m2": null}, "U": {"Vzz_1e21_V_per_m2": null}, "S1": {"Vzz_1e21_V_per_m2": -0.56, "asymmetry": 0.4, "isotope": "33S", "quadrupole_coupling_size_MHz": 0.937, "highest_NQR_line_MHz": 0.481}, "S2": {"Vzz_1e21_V_per_m2": -0.51, "asymmetry": 0.3, "isotope": "33S", "quadrupole_coupling_size_MHz": 0.861, "highest_NQR_line_MHz": 0.437}}}, "structure": {"cell": {"a": 6.709, "b": 11.63, "c": 6.751, "beta": 109.38}, "sites": [["Li", "2a", 0, 0, 0], ["Li", "4g", 0, 0.3329, 0], ["Pa", "2d", 0, 0.5, 0.5], ["U", "4h", 0, 0.1669, 0.5], ["S", "4i", 0.2578, 0, 0.7587], ["S", "8j", 0.249, 0.1641, 0.2395]], "relaxed_in": "r²SCAN", "starting_structure": "a calculated one from the Alexandria database"}, "ground_state": {"method": "r²SCAN", "program": "dft", "energy_above_hull_meV_per_atom": 41, "magnetic_order": "antiferromagnetic"}, "notes_on_the_results": {"notes": ["In 10²¹ V/m², Vzz comes out as −2.51 (asymmetry 0.21) at Pa and +7.69 (asymmetry 0.10) at U. That isn't given as a value, since the f shell may be partly filled, and this calculation can't be relied on for which of its orbitals are filled.", "At S1 and S2, a coarser mesh of k-points may change the gradient by up to a quarter, or by 0.04 × 10²¹ V/m² where it is small.", "At Li1 the asymmetry comes out as 0.03, with Vzz at 74° to its shortest bond (to S), and 7Li's coupling and highest NQR line as 0.019 and 0.009 MHz. Only Vzz is given as a value, and it shows only that the gradient is near zero, since in a metal so small a one may be mostly the k-mesh's noise.", "At Li2 the asymmetry comes out as 0.42, with Vzz at 72° to its shortest bond (to S), and 7Li's coupling and highest NQR line as 0.014 and 0.007 MHz. Only Vzz is given as a value, and it shows only that the gradient is near zero, since in a metal so small a one may be mostly the k-mesh's noise."]}, "run_times": {"this_property": ["r²SCAN single point with electric field gradients, 2 runs (24 atoms, spin-polarised): 2.1 min (245 k-points) and 3.0 min (405 k-points) on 16 vCPUs (Intel Xeon)."]}}